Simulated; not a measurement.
{"formula": "Y3C4", "space_group": "P4/mnc", "property": "electric field gradients and quadrupole couplings", "method": {"name": "r²SCAN", "program": "dft", "known_error": "In our tests on 74 crystals, 83 quadrupole couplings of various elements lay typically 10% from the measured ones, and within 25% four times in five, though small ones can be far off."}, "notes": ["The gradients are for atoms at rest. Vzz is the tensor's principal value of largest size. A site's number counts its element's sites in the structure's order."], "caution": "Some of these results are doubtful; see the notes after them.", "structure": {"cell": {"a": 8.118, "c": 16.002}, "sites": [["Y", "2a", 0, 0, 0], ["Y", "4e", 0, 0, 0.3127], ["Y", "8h", 0.202, 0.4044, 0], ["Y", "16i", 0.0998, 0.7117, 0.1466], ["C", "4e", 0, 0, 0.1573], ["C", "4e", 0, 0, 0.4595], ["C", "8g", 0.3503, 0.8503, 0.25], ["C", "8h", 0.1058, 0.6954, 0], ["C", "16i", 0.0982, 0.3064, 0.3264]], "relaxed_in": "r²SCAN", "starting_structure": "a calculated one from the Materials Project"}, "values": {"sites": {"Y1": {"Vzz_1e21_V_per_m2": -5.04, "asymmetry": 0.0}, "Y2": {"Vzz_1e21_V_per_m2": -16.4, "asymmetry": 0.0}, "Y3": {"Vzz_1e21_V_per_m2": 14.1, "asymmetry": 0.64}, "Y4": {"Vzz_1e21_V_per_m2": -6.0, "asymmetry": 0.85}, "C1": {"Vzz_1e21_V_per_m2": -0.08, "asymmetry": 0.0, "Vzz_axis": "along c (towards a neighbouring Y)"}, "C2": {"Vzz_1e21_V_per_m2": -5.3, "asymmetry": 0.0, "Vzz_axis": "along c (towards a neighbouring C)"}, "C3": {"Vzz_1e21_V_per_m2": -4.3, "asymmetry": 0.03, "Vzz_axis": "towards a neighbouring C"}, "C4": {"Vzz_1e21_V_per_m2": -0.86, "asymmetry": 0.97}, "C5": {"Vzz_1e21_V_per_m2": -1.15, "asymmetry": 0.3, "Vzz_axis": "towards a neighbouring C"}}}, "ground_state": {"method": "r²SCAN", "program": "dft", "energy_above_hull_meV_per_atom": 0, "magnetic_order": "none"}, "notes_on_the_results": {"notes": ["By Löwdin's projections, C2's p orbital along the axis of Vzz holds 1.24 electrons, and the two across it 0.99 each on average; C3's p orbital along the axis of Vzz holds 1.10 electrons, and the two across it 1.00 each on average; C5's p orbital along the axis of Vzz holds 1.15 electrons, and the two across it 1.13 each on average. These counts move charge from anions to cations, so they compare only between sites with like neighbours, and to about 0.03 electron. In our tests such counts followed large changes of a gradient, but not always those of about 10%.", "At Y1, Y2, Y3 and Y4, a coarser mesh of k-points may change the gradient by up to a quarter, or by 0.04 × 10²¹ V/m² where it is small.", "Where the asymmetry is near 1, Vzz's sign and axis say little."]}, "run_times": {"this_property": ["r²SCAN single point with electric field gradients, 2 runs (70 atoms): 31 s (75 k-points) and 59 s (100 k-points) on 16 vCPUs (AMD EPYC).", "r²SCAN single point (70 atoms, 100 k-points): 89 s on 16 vCPUs (AMD EPYC).", "Together these used 48 vCPU-minutes."]}}